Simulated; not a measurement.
{"material": "Hf0.5Zr0.5O2 with Mn on 6.25% of the cation sites and compensating vacancies on 3.12% of the O sites, stress-free", "wanted": "its permittivity, stiffness and piezoelectric constants", "series": ["Hf0.5Zr0.5O2 with 2 X on cation sites and 2 anion vacancies, in a cell of 32 formula units, stress-free: the element X changes", "Hf0.5Zr0.5O2 with n Mn on cation sites and n anion vacancies, in a cell of 32 formula units, stress-free: the number n changes", "Fluorite oxides with 2 Mn on cation sites and 2 anion vacancies, in a cell of 32 formula units, stress-free: the host changes"], "method": "Plane-wave PAW DFT in our DFT code, at 0 K, in a neutral periodic cell of 32 formula units, Hf15Zr15Mn2O62, with a smooth cutoff centred at 570 eV (510 in HSE06). Structures were searched with the learned potential PET-MAD, and relaxed on the forces of r²SCAN+rVV10. The cations are in one fixed quasi-random arrangement. Vacancies and guest anions are on the lowest sites that a search of each stress-free phase found. The search for the tetragonal phase leans against forms in which Hf and Zr lose their eighth bond, so such a form can lie lower. The cell's edges are relaxed and its angles held, but for the monoclinic one. The moments of Mn start high and parallel, and there is no Hubbard U. Values in r²SCAN, PBEsol, LDA and HSE06 are each relaxed again in that functional, on its own lattice. Gaps are between the last filled and the first empty level on four k-points that include Γ, after a search for lower electronic states. Optical permittivities and Born charges are by perturbation theory, on k-points that our DFT code refines. The ions' harmonic response, the stiffness and the Berry phases are by finite differences on the k-point (¼, ¼, ¼), and in HSE06 on those four points.", "definitions": "Permittivities are relative and at fixed strain, stiffnesses are at fixed field, and piezoelectric constants are the proper ones. All are those of one domain, with no part from moving walls, hopping defects or a change of phase. Axes 1, 2 and 3 are x, y and z, which lie along or near each cell's a, b and c. In the polar phase a is the long axis, and c points along the polarisation as counted from the fluorite structure. The tetragonal phase has a cell like the fluorite's, and its fourfold axis is that of its largest shift, which is usually a. d33f is along c, with the plane across it clamped. A mean is a third of the trace. The effective polar frequency is that at which one vibration with all the Born charges' strength would give the ions' part of the permittivity. The shifts are means along axis 3, for a field or a strain along it, and linearity is tested only there. Coordinations are Hoppe's effective ones.", "known_errors": ["Mean errors of r²SCAN+rVV10 against measurements at room temperature, with marks that were set beforehand: monoclinic and polar fluorites' static permittivity, 17% on 4 values (mark 25%); bulk yttria-stabilised zirconia's static permittivity, 21% on 4 values (mark 20%) and 44% on 1 change with doping, which misses; doped tetragonal and cubic films' static permittivity, 41% on 6 values (mark 25%), which misses; yttria-stabilised zirconia's optical permittivity, 9% on 1 value (mark 10%).", "For HfO2 and its alloys alone, the sizes were off by these amounts: static permittivity −31 to +145% (8 values).", "For ZrO2 and its alloys alone, the sizes were off by these amounts: static permittivity −11 to +27% (6 values); optical permittivity +9% (1 value).", "Laboratories differ by up to about half on these permittivities. Stiffnesses, piezoelectric constants, strained films and uncompensated vacancies weren't checked against measurements.", "Against denser k-meshes, in one or two doped cells, the semilocal permittivities, stiffnesses and e33 moved by 0.2% at most, and the shears' e by under 2%, but the one k-point splits tetragonal HfO2's two equal principal values by up to 6%.", "In 16 polar cells VASP, along our DFT code's patterns of shifts, differed on average by 2.9% in the ions' part of ε33, 3.7% in e33 and 0.6% in C33.", "In 3 doped hafnias, the standard deviation between two or three quasi-random arrangements was 0 to 2% in the monoclinic phase's mean static permittivity, 1 to 5% in the polar one's, 18 to 39% in the tetragonal one's and 7 to 43% in e33.", "In 5 doped zirconias, the standard deviation between two or three quasi-random arrangements was 0 to 1% in the monoclinic phase's mean static permittivity, 1 to 10% in the polar one's, 2 to 7% in the tetragonal one's and 3 to 32% in e33."], "phases": {"polar orthorhombic (Pca2₁)": {"mean_static_permittivity": {"r²SCAN+rVV10": 22.6, "r²SCAN": 23.3, "PBEsol": 24.1, "LDA": 22.9, "HSE06": 22.4}, "static_permittivity_11_22_33": {"r²SCAN+rVV10": [19.7, 23.3, 24.9], "r²SCAN": [20.2, 24.2, 25.4], "PBEsol": [21.0, 25.2, 26.0], "LDA": [19.9, 23.8, 24.9], "HSE06": [19.5, 23.1, 24.5]}, "mean_optical_permittivity": {"r²SCAN+rVV10": 4.86, "r²SCAN": 4.83, "PBEsol": 5.34, "LDA": 5.39, "HSE06": 4.48}, "e33_C_per_m2": {"r²SCAN+rVV10": -1.19, "r²SCAN": -1.03, "PBEsol": -1.16, "LDA": -1.35, "HSE06": -0.99}, "e31_C_per_m2": {"r²SCAN+rVV10": -1.21, "r²SCAN": -1.47, "PBEsol": -1.26, "LDA": -0.93, "HSE06": -1.52}, "e32_C_per_m2": {"r²SCAN+rVV10": -1.52, "r²SCAN": -1.5, "PBEsol": -1.48, "LDA": -1.45, "HSE06": -1.45}, "e15_C_per_m2": {"r²SCAN+rVV10": -0.16, "r²SCAN": -0.21, "PBEsol": -0.17, "LDA": -0.1, "HSE06": -0.24}, "e24_C_per_m2": {"r²SCAN+rVV10": 0.6, "r²SCAN": 0.59, "PBEsol": 0.63, "LDA": 0.67, "HSE06": 0.5}, "d33_pm_per_V": {"r²SCAN+rVV10": -1.6, "r²SCAN": -1.0, "PBEsol": -1.6, "LDA": -2.4, "HSE06": -0.9}, "d31_pm_per_V": {"r²SCAN+rVV10": -1.7, "r²SCAN": -3.0, "PBEsol": -2.1, "LDA": -0.5, "HSE06": -3.4}, "d32_pm_per_V": {"r²SCAN+rVV10": -2.9, "r²SCAN": -2.7, "PBEsol": -2.8, "LDA": -2.8, "HSE06": -2.4}, "d15_pm_per_V": {"r²SCAN+rVV10": -2.1, "r²SCAN": -2.9, "PBEsol": -2.4, "LDA": -1.2, "HSE06": -3.3}, "d24_pm_per_V": {"r²SCAN+rVV10": 7.6, "r²SCAN": 7.5, "PBEsol": 8.6, "LDA": 8.8, "HSE06": 6.1}, "d33f_pm_per_V": {"r²SCAN+rVV10": -3.14, "r²SCAN": -2.72, "PBEsol": -3.22, "LDA": -3.59, "HSE06": -2.55}, "C11_C22_C33_GPa": {"r²SCAN+rVV10": [358, 370, 378], "r²SCAN": [339, 369, 378], "PBEsol": [340, 353, 360], "LDA": [371, 372, 375], "HSE06": [334, 379, 387]}, "C23_C13_C12_GPa": {"r²SCAN+rVV10": [127, 114, 142], "r²SCAN": [126, 106, 131], "PBEsol": [124, 110, 135], "LDA": [132, 126, 153], "HSE06": [127, 102, 128]}, "C44_C55_C66_GPa": {"r²SCAN+rVV10": [80, 78, 111], "r²SCAN": [78, 73, 107], "PBEsol": [73, 72, 105], "LDA": [76, 79, 113], "HSE06": [81, 72, 107]}, "Hill_bulk_and_shear_moduli_GPa": {"r²SCAN+rVV10": [208, 100], "r²SCAN": [201, 98], "PBEsol": [199, 93], "LDA": [216, 99], "HSE06": [201, 99]}, "gap_eV": {"r²SCAN+rVV10": 2.07, "r²SCAN": 2.16, "PBEsol": 1.4, "LDA": 1.06, "HSE06": 3.75}, "lattice_constants_A": {"r²SCAN+rVV10": [5.239, 5.033, 5.09], "r²SCAN": [5.255, 5.046, 5.104], "PBEsol": [5.232, 5.028, 5.082], "LDA": [5.184, 4.989, 5.039], "HSE06": [5.248, 5.043, 5.099]}, "what_explains_them_in_r²SCAN+rVV10": {"volume_per_cation_site_A3": 33.55, "density_g_per_cm3": 7.961, "by_element": {"Mn": {"coordination": 5.4, "bond_A": 2.163, "bader_charge_e": 1.5, "mean_born_charge_e": 2.45, "shift_against_O_pm_per_MV_per_cm": 1.18, "shift_against_O_pm_per_percent_of_strain": -2.01}, "Hf": {"coordination": 6.6, "bond_A": 2.124, "bader_charge_e": 2.72, "mean_born_charge_e": 5.2, "shift_against_O_pm_per_MV_per_cm": 0.79, "shift_against_O_pm_per_percent_of_strain": -0.89}, "Zr": {"coordination": 6.6, "bond_A": 2.139, "bader_charge_e": 2.68, "mean_born_charge_e": 5.29, "shift_against_O_pm_per_MV_per_cm": 0.89, "shift_against_O_pm_per_percent_of_strain": -0.91}, "O": {"coordination": 3.4, "bond_A": 2.132, "bader_charge_e": -1.36, "mean_born_charge_e": -2.62}}, "largest_shear_stress_that_the_held_shape_leaves_GPa": 0.2, "anions'_mean_polar_shift_A": 0.265, "moment_muB": 10.0, "vacancies'_and_guest_anions'_sites": [{"what": "anion vacancy", "bonded_sites": ["Hf", "Mn", "Zr"], "nearest_dopant_A": 2.0, "nearest_vacancy_A": 6.9}, {"what": "anion vacancy", "bonded_sites": ["Hf", "Mn", "Zr"], "nearest_dopant_A": 2.0, "nearest_vacancy_A": 6.9}], "effective_polar_frequency_per_cm": 304, "ions'_part_of_the_permittivity_33": {"linear": 20.1, "between fields of ±1 MV/cm": 20.1}, "with_the_ions_clamped": {"e33_C_per_m2": 0.57, "C33_GPa": 421}, "ions'_part_of_e33_C_per_m2": {"linear": -1.76, "between strains of ±0.5%": -1.76}}}, "tetragonal (P4₂/nmc)": {"mean_static_permittivity": {"r²SCAN+rVV10": 41.1, "r²SCAN": 46.6, "PBEsol": 45.3, "LDA": 39.0, "HSE06": 44.0}, "static_permittivity's_principal_values": {"r²SCAN+rVV10": [20.3, 41.5, 61.5], "r²SCAN": [20.3, 42.4, 77.0], "PBEsol": [21.8, 44.7, 69.5], "LDA": [22.1, 41.7, 53.2], "HSE06": [20.3, 41.0, 70.9]}, "mean_optical_permittivity": {"r²SCAN+rVV10": 4.89, "r²SCAN": 4.86, "PBEsol": 5.38, "LDA": 5.43, "HSE06": 4.52}, "Hill_bulk_and_shear_moduli_GPa": {"r²SCAN+rVV10": [196, 67]}, "gap_eV": {"r²SCAN+rVV10": 2.46, "r²SCAN": 2.54, "PBEsol": 1.74, "LDA": 1.45, "HSE06": 4.24}, "lattice_constants_A": {"r²SCAN+rVV10": [5.157, 5.073, 5.071], "r²SCAN": [5.178, 5.085, 5.083], "PBEsol": [5.146, 5.066, 5.064], "LDA": [5.089, 5.024, 5.021], "HSE06": [5.164, 5.078, 5.076]}, "share_of_Hf_and_Zr_with_eight_bonds_of_those_that_vacancies_allow": {"r²SCAN+rVV10": 0.8, "r²SCAN": 0.8, "PBEsol": 0.8, "LDA": 0.89, "HSE06": 0.84}, "what_explains_them_in_r²SCAN+rVV10": {"volume_per_cation_site_A3": 33.16, "density_g_per_cm3": 8.054, "by_element": {"Mn": {"coordination": 5.2, "bond_A": 2.129, "bader_charge_e": 1.53, "mean_born_charge_e": 2.51, "shift_against_O_pm_per_MV_per_cm": 1.56}, "Hf": {"coordination": 6.5, "bond_A": 2.13, "bader_charge_e": 2.73, "mean_born_charge_e": 5.24, "shift_against_O_pm_per_MV_per_cm": 2.16}, "Zr": {"coordination": 6.8, "bond_A": 2.157, "bader_charge_e": 2.69, "mean_born_charge_e": 5.34, "shift_against_O_pm_per_MV_per_cm": 2.16}, "O": {"coordination": 3.4, "bond_A": 2.144, "bader_charge_e": -1.36, "mean_born_charge_e": -2.64}}, "largest_shear_stress_that_the_held_shape_leaves_GPa": 0.7, "anions'_mean_tetragonal_shift_along_a_b_c_A": [0.24, 0.0, 0.01], "moment_muB": 10.0, "vacancies'_and_guest_anions'_sites": [{"what": "anion vacancy", "bonded_sites": ["Hf", "Mn", "Zr", "Zr"], "nearest_dopant_A": 2.1, "nearest_vacancy_A": 5.7}, {"what": "anion vacancy", "bonded_sites": ["Hf", "Hf", "Mn", "Zr"], "nearest_dopant_A": 2.1, "nearest_vacancy_A": 5.7}], "effective_polar_frequency_per_cm": 214, "ions'_part_of_the_permittivity_33": {"linear": 50.0, "between fields of ±1 MV/cm": 50.5}}}, "monoclinic (P2₁/c)": {"mean_static_permittivity": {"r²SCAN+rVV10": 18.0, "r²SCAN": 18.5, "PBEsol": 19.1, "LDA": 18.2, "HSE06": 17.7}, "static_permittivity's_principal_values": {"r²SCAN+rVV10": [15.3, 18.9, 19.9], "r²SCAN": [15.7, 19.3, 20.3], "PBEsol": [16.3, 19.9, 21.1], "LDA": [15.4, 18.9, 20.2], "HSE06": [15.4, 18.5, 19.4]}, "mean_optical_permittivity": {"r²SCAN+rVV10": 4.69, "r²SCAN": 4.65, "PBEsol": 5.13, "LDA": 5.18, "HSE06": 4.32}, "Hill_bulk_and_shear_moduli_GPa": {"r²SCAN+rVV10": [186, 91]}, "gap_eV": {"r²SCAN+rVV10": 2.21, "r²SCAN": 2.35, "PBEsol": 1.5, "LDA": 1.09, "HSE06": 4.02}, "lattice_constants_A": {"r²SCAN+rVV10": [5.284, 5.119, 5.195], "r²SCAN": [5.311, 5.141, 5.197], "PBEsol": [5.286, 5.121, 5.183], "LDA": [5.234, 5.076, 5.146], "HSE06": [5.31, 5.146, 5.185]}, "what_explains_them_in_r²SCAN+rVV10": {"angles_deg": [90.0, 90.0, 99.4], "volume_per_cation_site_A3": 34.66, "density_g_per_cm3": 7.708, "by_element": {"Mn": {"coordination": 5.6, "bond_A": 2.161, "bader_charge_e": 1.51, "mean_born_charge_e": 2.42, "shift_against_O_pm_per_MV_per_cm": 0.6}, "Hf": {"coordination": 6.6, "bond_A": 2.122, "bader_charge_e": 2.72, "mean_born_charge_e": 5.13, "shift_against_O_pm_per_MV_per_cm": 0.52}, "Zr": {"coordination": 6.5, "bond_A": 2.132, "bader_charge_e": 2.68, "mean_born_charge_e": 5.21, "shift_against_O_pm_per_MV_per_cm": 0.54}, "O": {"coordination": 3.4, "bond_A": 2.13, "bader_charge_e": -1.35, "mean_born_charge_e": -2.58}}, "largest_shear_stress_that_the_held_shape_leaves_GPa": 0.2, "moment_muB": 10.0, "vacancies'_and_guest_anions'_sites": [{"what": "anion vacancy", "bonded_sites": ["Hf", "Mn", "Zr"], "nearest_dopant_A": 2.1, "nearest_vacancy_A": 7.5}, {"what": "anion vacancy", "bonded_sites": ["Hf", "Mn", "Zr"], "nearest_dopant_A": 2.1, "nearest_vacancy_A": 7.5}], "effective_polar_frequency_per_cm": 345, "ions'_part_of_the_permittivity_33": {"linear": 14.1, "between fields of ±1 MV/cm": 14.1}}}}, "changes": {"from": "Hf0.5Zr0.5O2, stress-free", "the polar phase's mean static permittivity": {"r²SCAN+rVV10": -0.3, "r²SCAN": -0.3, "PBEsol": -0.1, "LDA": 0.2, "HSE06": -0.3, "methods_agree_on_the_sign": "too close to tell"}, "the polar phase's e33, in C/m²": {"r²SCAN+rVV10": 0.33, "r²SCAN": 0.34, "PBEsol": 0.28, "LDA": 0.26, "HSE06": 0.36, "methods_agree_on_the_sign": "yes"}, "the polar phase's d33 with its plane clamped, in pm/V": {"r²SCAN+rVV10": 0.74, "r²SCAN": 0.76, "PBEsol": 0.6, "LDA": 0.57, "HSE06": 0.77, "methods_agree_on_the_sign": "yes"}, "the tetragonal phase's mean static permittivity": {"r²SCAN+rVV10": -19.1, "r²SCAN": -30.7, "PBEsol": -18.1, "LDA": -7.2, "HSE06": -18.9, "methods_agree_on_the_sign": "yes"}, "the monoclinic phase's mean static permittivity": {"r²SCAN+rVV10": -0.5, "r²SCAN": -0.3, "PBEsol": -0.3, "LDA": -0.3, "HSE06": -0.4, "methods_agree_on_the_sign": "yes"}}, "r²SCAN+rVV10_structure_of_the_polar_phase": {"cell_A": [[10.479, 0.0, 0.0], [0.0, 10.067, 0.0], [0.0, 0.0, 10.179]], "fractional_positions": {"Mn": "0.9739 0.9837 0.9845; 0.7737 0.4799 0.7398", "Hf": "0.9823 0.9896 0.5054; 0.0176 0.7596 0.2506; 0.9806 0.4934 0.5036; 0.0150 0.2572 0.7492; 0.7339 0.7582 0.4985; 0.7333 0.2594 0.5038; 0.4990 0.7637 0.7380; 0.5147 0.7603 0.2506; 0.4929 0.4922 0.0010; 0.4863 0.4892 0.5025; 0.5219 0.2617 0.7512; 0.2637 0.9891 0.2505; 0.2306 0.7592 0.0019; 0.2302 0.7589 0.4996; 0.2522 0.2642 0.9909", "Zr": "0.0116 0.7549 0.7539; 0.9819 0.4869 0.9951; 0.0100 0.2644 0.2652; 0.7660 0.9881 0.7475; 0.7722 0.9942 0.2519; 0.7410 0.7638 0.0166; 0.7665 0.4940 0.2526; 0.7388 0.2569 0.0021; 0.4846 0.9896 0.9961; 0.4833 0.9944 0.4986; 0.5178 0.2583 0.2513; 0.2560 0.9918 0.7543; 0.2670 0.4936 0.7480; 0.2667 0.4925 0.2463; 0.2351 0.2576 0.4989", "O": "0.8559 0.8445 0.8710; 0.8803 0.8491 0.6234; 0.8687 0.8557 0.3768; 0.8798 0.8470 0.1310; 0.9240 0.5877 0.8229; 0.8171 0.5900 0.5576; 0.9362 0.5890 0.3189; 0.8143 0.5858 0.0674; 0.8803 0.3350 0.8810; 0.8851 0.3481 0.6220; 0.8656 0.3558 0.3785; 0.8874 0.3576 0.1303; 0.9338 0.0811 0.7955; 0.8110 0.0838 0.5625; 0.9369 0.0903 0.3259; 0.8357 0.0970 0.0776; 0.6116 0.8620 0.8739; 0.6276 0.8920 0.6253; 0.6152 0.8940 0.3749; 0.6339 0.9003 0.1257; 0.5704 0.6573 0.5764; 0.6834 0.6641 0.3172; 0.5707 0.6593 0.0724; 0.6200 0.3911 0.8790; 0.6311 0.3914 0.6255; 0.6174 0.3954 0.3773; 0.6367 0.3927 0.1274; 0.6776 0.1480 0.8286; 0.5669 0.1587 0.5737; 0.6844 0.1612 0.3219; 0.5669 0.1555 0.0727; 0.3597 0.8560 0.8721; 0.3754 0.8586 0.6217; 0.3654 0.8535 0.3734; 0.3856 0.8558 0.1220; 0.4493 0.5924 0.8218; 0.3229 0.5956 0.5738; 0.4343 0.5901 0.3199; 0.3180 0.5868 0.0669; 0.3742 0.3596 0.8713; 0.3851 0.3550 0.6242; 0.3663 0.3578 0.3731; 0.3899 0.3564 0.1214; 0.4283 0.0930 0.8226; 0.3142 0.0911 0.5727; 0.4310 0.0910 0.3212; 0.3072 0.0902 0.0704; 0.1128 0.8877 0.8782; 0.1294 0.8933 0.6264; 0.1160 0.8943 0.3787; 0.1376 0.8870 0.1315; 0.1844 0.6578 0.8223; 0.0702 0.6565 0.5735; 0.1852 0.6585 0.3230; 0.0713 0.6484 0.0770; 0.1250 0.3964 0.8747; 0.1349 0.3934 0.6256; 0.1154 0.3982 0.3755; 0.1339 0.3576 0.1216; 0.1754 0.1571 0.8348; 0.0678 0.1594 0.5674; 0.1802 0.1585 0.3153"}}, "run_times": ["one phase's search with PET-MAD, and its r²SCAN+rVV10 relaxations in our DFT code, 6 runs (94 atoms): 1,526 to 4,964 s each on 8 vCPUs (AMD EPYC).", "r²SCAN+rVV10 relaxations and responses to fields and strains, for 3 phases, in our DFT code (94 atoms): 10,091 s on 16 vCPUs (AMD EPYC).", "the phases relaxed again in r²SCAN, in our DFT code, with steps from PET-MAD (94 atoms): 630 s on 8 vCPUs (AMD EPYC).", "r²SCAN relaxations and responses to fields and strains, for 3 phases, in our DFT code (94 atoms): 7,616 s on 16 vCPUs (AMD EPYC).", "the phases relaxed again in PBEsol, in our DFT code, with steps from PET-MAD (94 atoms): 399 s on 8 vCPUs (AMD EPYC).", "PBEsol relaxations and responses to fields and strains, for 3 phases, in our DFT code (94 atoms): 3,154 s on 16 vCPUs (AMD EPYC).", "the phases relaxed again in LDA, in our DFT code, with steps from PET-MAD (94 atoms): 310 s on 8 vCPUs (AMD EPYC).", "LDA relaxations and responses to fields and strains, for 3 phases, in our DFT code (94 atoms): 2,683 s on 16 vCPUs (AMD EPYC).", "HSE06 relaxations and responses to fields and strains, for 3 phases, in our DFT code (94 atoms): 939 s on one H200."]}